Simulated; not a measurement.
{"formula": "Ce3Pm4SmN8", "space_group": "R-3m", "property": "relaxed structure and formation energy", "method": {"name": "r²SCAN", "program": "our DFT code", "known_error": "On compounds of trivalent lanthanides with 4f in the core in our tests, it missed measured volumes by 1.5% and five formation enthalpies by 0.1 eV per atom on average. Its competing phases and elements may have used any of our builds. Put on one zero, their energies agreed within 0.13 meV per atom in nine of ten, but about one magnetic run in fifty ended in another state."}, "notes": ["A learned potential took the relaxation's first steps, and DFT finished it. No distortion of lower symmetry was looked for, except any that an order of spins or orbitals brings, so the crystal may be unstable against one.", "The hull is built from a list of measured and predicted phases of these elements, in the same method. Most of those were relaxed by a learned potential and then loosely by DFT, which in a few left the potential's cell as it was.", "The density takes Pm's mass number as 145.", "The states at the Fermi level are averaged over about 0.1 eV.", "A label such as Pm1 counts that element's sites, in the structure's order.", "The formation energy is relative to fcc Ce, double hcp Pm, rhombohedral Sm and N₂ molecules.", "Our list of phases has no other structure of this formula, so none was compared.", "Pm and Sm are calculated as trivalent, with their 4f electrons held in the core, so those moments and levels are left out. Their PAW files are pslibrary's, regenerated with an added f projector that was set by agreement with VASP.", "Holding 4f in the core leaves false steps in formation energy from one lanthanide to the next. The energy above the hull mostly cancels these steps. r²SCAN leaves the 4f electron of trivalent Ce at the Fermi level, which can make an insulator a metal. A partly filled 4f shell has several states in r²SCAN, and a calculation can end in one that is up to 0.1 eV per atom above the lowest. A frozen 4f shell overstates the lanthanides' contraction.", "Promethium has no stable isotope, so this crystal is radioactive.", "r²SCAN can give a metal moments that are too large, or that the real one lacks, and can choose the wrong order.", "The moment on Ce is the spin alone, without the orbital moment, which opposes the spin and is usually larger."], "caution": "Some of these results are doubtful; see the notes after them.", "structure": {"cell": {"a": 7.182, "c": 17.603}, "sites": [["Ce", "9d", 0.5, 0, 0.5], ["Pm", "3a", 0, 0, 0], ["Pm", "9e", 0.5, 0, 0], ["Sm", "3b", 0, 0, 0.5], ["N", "6c", 0, 0, 0.2478], ["N", "18h", 0.1652, 0.8348, 0.0856]], "relaxed_in": "r²SCAN", "before_relaxation": {"source": "a calculated one from the Alexandria database", "space_group": "R-3m", "cell": {"a": 7.177, "c": 17.566}, "sites": [["Ce", "9d", 0.5, 0, 0.5], ["Pm", "3a", 0, 0, 0], ["Pm", "9e", 0.5, 0, 0], ["Sm", "3b", 0, 0, 0.5], ["N", "6c", 0, 0, 0.2462], ["N", "18h", 0.1639, 0.8361, 0.0868]]}}, "values": {"formation_energy_eV_per_atom": -1.706, "energy_above_hull_meV_per_atom": 0, "band_gap_eV": 0.0, "states_at_fermi_level_per_eV_per_atom": 0.46, "unenhanced_sommerfeld_coefficient_mJ_per_K2_per_mol_of_atoms": 1.08, "density_g_per_cm3": 8.0, "volume_Å3_per_atom": 16.38, "magnetic_order_without_the_4f_moments_of_Pm_and_Sm": "antiferromagnetic", "kind_of_order_is_decided_in_this_method": false, "net_moment_without_the_4f_moments_of_Pm_and_Sm_μB_per_formula_unit": 0.0, "dimensions_of_bonding": 3, "is_polar": false, "nearest_neighbours_Å": {"Ce–N": 2.51, "Sm–N": 2.53, "Pm–N": 2.55}, "neighbours": {"Ce": "6 N (4 at 2.51 and 2 at 2.52 Å), 4 Ce at 3.59 Å, 2 Sm at 3.59 Å and 6 Pm at 3.59 Å [CeN₆ octahedron]", "Pm1": "6 N at 2.55 Å, 6 Pm at 3.59 Å and 6 Ce at 3.59 Å [PmN₆ octahedron]", "Pm2": "6 N (2 at 2.56 and 4 at 2.57 Å), 6 Pm at 3.59 Å, 4 Ce at 3.59 Å and 2 Sm at 3.59 Å [PmN₆ octahedron]", "Sm": "6 N at 2.53 Å, 6 Ce at 3.59 Å and 6 Pm at 3.59 Å [SmN₆ octahedron]", "N1": "3 Ce at 2.52 Å and 3 Pm at 2.56 Å", "N2": "2 Ce at 2.51 Å, 1 Sm at 2.53 Å and 3 Pm (1 at 2.55 and 2 at 2.57 Å)"}, "lowest_mixture_of_other_formulas": [{"formula": "CePm2N3", "space_group": "C2/c", "share_of_atoms": 0.562, "formation_energy_eV_per_atom": -1.697, "structure_is_from": "Alexandria"}, {"formula": "CePmN2", "space_group": "R-3m", "share_of_atoms": 0.25, "formation_energy_eV_per_atom": -1.7, "structure_is_by_analogy": true}, {"formula": "CeSm2N3", "space_group": "C2/c", "share_of_atoms": 0.188, "formation_energy_eV_per_atom": -1.743, "structure_is_from": "Alexandria"}], "energy_above_that_mixture_meV_per_atom": 0}, "notes_on_the_results": {"notes": ["Through its 6 N, Ce shares edges with 4 Ce, 6 Pm and 2 Sm, and corners with 6 Pm. Through its 6 N, Pm1 shares edges with 6 Ce and 6 Pm, and corners with 6 Sm. Through its 6 N, Pm2 shares edges with 4 Ce, 6 Pm and 2 Sm, and corners with 6 Ce. Through its 6 N, Sm shares edges with 6 Ce and 6 Pm, and corners with 6 Pm.", "The magnetic order is undecided, since the lowest states are too close to rank with confidence."]}, "run_times": {"relaxation_and_ground_state": ["The learned potential PET-OMat, first guess at the structure, which DFT may not use (16 atoms): 6 s on 4 vCPUs (Intel Xeon).", "Our DFT code, r²SCAN single point, 4 runs (16 atoms): from 14 s (5×5×5 k-mesh, light settings) to 47 s (128 k-points, spin-polarised, light settings) on 4 vCPUs (Intel Xeon), summing to 1.9 min.", "Our DFT code, r²SCAN single point, 8 runs (spin-polarised): from 10 s (16 atoms, 5×5×5 k-mesh, light settings) to 2.5 min (32 atoms, 512 k-points) on 16 vCPUs, summing to 7.7 min.", "Our DFT code, r²SCAN relaxation (16 atoms, 196 k-points, spin-polarised, 6 steps): 19 s on 16 vCPUs (AMD EPYC).", "Our DFT code, r²SCAN single point with band energies (32 atoms, 512 k-points, bands at 68 k-points, spin-polarised): 4.1 min on 16 vCPUs (Intel Xeon).", "Together these used 3.4 vCPU-hours."]}}